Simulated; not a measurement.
{"formula": "Pd5Ge2", "space_group": "C2/c", "property": "Bader charges", "method": {"name": "r²SCAN, with Bader's analysis of the density", "program": "our DFT code", "known_error": "In our tests on over 100 crystals, our DFT code's and VASP's mean charges of an element differed by 0.01 e in the median, and by about 0.3 e at most, in perchlorates, where our DFT code's match a calculation with all the electrons."}, "notes": ["Sites are numbered by element in the order of the structure's list, and are given only where an element's atoms differ by 0.05 e or more.", "A Bader charge is not an oxidation state: in a salt it's usually smaller, and in an alloy it also counts how the atoms share the space.", "Our own script averages the atoms' charges, and gives any maximum of the density on a bond between two like atoms of a non-metal or metalloid to those atoms.", "Electrons between the atoms, as in an electride, count as an atom's unless the density has a maximum there."], "structure": {"cell": {"a": 12.81, "b": 6.162, "c": 5.475, "beta": 95.67}, "sites": [["Pd", "4e", 0, 0.0216, 0.25], ["Pd", "8f", 0.0928, 0.3603, 0.9795], ["Pd", "8f", 0.2232, 0.0497, 0.2749], ["Ge", "8f", 0.1115, 0.2505, 0.54]], "relaxed_in": "r²SCAN", "starting_structure": "a calculated one from the Alexandria database"}, "values": {"mean_charges_e": {"Pd": -0.2, "Ge": 0.5}, "charges_of_unlike_sites_e": {"Pd1": -0.28, "Pd2": -0.17, "Pd3": -0.19}, "mean_basin_volumes_Å3": {"Pd": 16.4, "Ge": 12.7}}, "ground_state": {"method": "r²SCAN", "program": "our DFT code", "energy_above_hull_meV_per_atom": 49, "magnetic_order": "none"}, "notes_on_the_results": {"notes": ["The remaining notes are on the crystal's structure and ground state.", "Another structure of this formula, one built by analogy with a form of Ni₅Ge₂, in space group P6_3cm, lies 16 meV per atom below the crystal."]}, "run_times": {"this_property": ["Our DFT code, r²SCAN single point with Bader charges (14 atoms, 420 k-points): 27 s on 16 vCPUs (AMD EPYC)."]}}